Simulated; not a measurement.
{"formula": "C2H6ClN5", "space_group": "P2_12_12_1", "property": "spin–orbit splittings at the band edges", "method": {"name": "r²SCAN with spin–orbit coupling", "program": "dft", "known_error": "In our tests on 11 semiconductors with no atom heavier than tellurium, r²SCAN's split-off energies were typically 5% under the measured ones (in Carrier and Wei, arXiv:cond-mat/0403409), while its gaps are usually too narrow, and its spin splittings have had only one test against measurement (Sakano et al., arXiv:1205.3005)."}, "notes": ["The bands, and so the gap, were made self-consistent with spin–orbit coupling, with no atom moved.", "Coordinates of k are in the reciprocal axes of the conventional cell.", "The remaining notes are on the crystal's structure and ground state.", "In a crystal of molecules, the gap in r²SCAN+rVV10 was typically 35 to 45% narrower than by G₀W₀ in our tests."], "values": {"r²SCAN_gap_without_the_coupling_eV": 4.02, "r²SCAN_gap_with_the_coupling_eV": 4.02, "valence_top_at": "Γ", "conduction_bottom_at": "near k = (0.46, 0, 0)", "valence_spin_splitting_meV": 0, "valence_spin_splitting_coefficient_α_eV_Å": "under 0.05", "conduction_spin_splitting_meV": 0}, "structure": {"cell": {"a": 5.527, "b": 7.613, "c": 12.926}, "sites": [["C", "4a", 0.1207, 0.0329, 0.3548], ["C", "4a", 0.1365, 0.2116, 0.3451], ["H", "4a", 0.008, 0.5232, 0.3784], ["H", "4a", 0.2056, 0.3399, 0.989], ["H", "4a", 0.1682, 0.6841, 0.6064], ["H", "4a", 0.2363, 0.9261, 0.3307], ["H", "4a", 0.2302, 0.7031, 0.8109], ["H", "4a", 0.211, 0.0258, 0.6236], ["N", "4a", 0.0641, 0.774, 0.1072], ["N", "4a", 0.0868, 0.5036, 0.0937], ["N", "4a", 0.1248, 0.9464, 0.0899], ["N", "4a", 0.1743, 0.3397, 0.0672], ["N", "4a", 0.2026, 0.6507, 0.0683], ["Cl", "4a", 0.1151, 0.3804, 0.8157]], "relaxed_in": "r²SCAN+rVV10", "starting_structure": "a measured one from the Crystallography Open Database"}, "ground_state": {"method": "r²SCAN+rVV10", "program": "dft", "energy_above_hull_meV_per_atom": 370, "magnetic_order": "none"}, "notes_on_the_results": {"notes": ["Without the coupling, neither edge is a threefold level that lies clear of the other bands, so no split-off energy is given.", "Spins at the valence edge: the band's two branches lie within 1 meV of each other. Near Γ they have no splitting that is linear in k, or one with a coefficient under 0.05 eV Å. The fit gives about 0.022, which is too small to be resolved here.", "Spins at the conduction edge: the band's two branches lie within 1 meV of each other. The edge lies 0.047 Å⁻¹ from the zone-boundary point k = (0.5, 0, 0), where time reversal makes them meet, and 3.8 meV lower than the band there. That is more than the splitting, so the edge has been moved by something else, and no linear coefficient describes it.", "The remaining notes are on the crystal's structure and ground state.", "Its volume ends 5% smaller than in the measured structure from which it began. The calculation leaves out thermal and zero-point expansion."]}, "run_times": {"this_property": ["r²SCAN single point (56 atoms, 16 k-points): 30 s on 4 vCPUs (Intel Xeon).", "r²SCAN single point (56 atoms, 105 k-points): 33 s on 16 vCPUs (Intel Xeon).", "r²SCAN single point with band energies, 4 runs (56 atoms, 16 k-points): from 8 s (bands at 8 k-points) to 45 s (bands at 28 k-points) on 16 vCPUs, summing to 1.7 min.", "r²SCAN+SOC single point with band energies (56 atoms, 16 k-points, with a search for the band edges over many further k-points): 4.7 min on 16 vCPUs (Intel Xeon).", "Together these used 1.9 vCPU-hours."]}}